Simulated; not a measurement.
{"formula": "Cd2(BO3)(OH)·H2O", "space_group": "P1", "property": "band gap", "method": {"name": "HSE06, without phonons or spin–orbit coupling, but for the values that name the coupling", "program": "dft", "known_error": "In our tests on 31 oxides and halides of Zn, Cd, Ga, In, Ge, Sn or Sb, HSE06's gap was nearly always narrower than the measured one, by 0.55 eV on average."}, "notes": ["HSE06's band edges were sought on its k-mesh, at points where the ground state's bands lie at or near their edges, and where its own levels pointed to a narrower gap. So a place that symmetry doesn't fix is usually taken from those bands, and is only rough.", "Coordinates of k are in the reciprocal axes of the conventional cell."], "values": {"band_gap_eV": 3.56, "gap_type": "indirect", "valence_top_at": "near k = (0.63, 0.37, 0.04)", "conduction_bottom_at": "Γ", "least_direct_gap_eV": 4.22, "least_direct_gap_at": "Γ", "band_gap_with_spin_orbit_eV": 3.56}, "structure": {"cell": {"a": 4.855, "b": 5.055, "c": 5.656, "alpha": 74.99, "beta": 77.96, "gamma": 61.41}, "sites": [["Cd", "1a", 0, 0, 0], ["Cd", "1a", 0.3796, 0.4028, 0.5954], ["H", "1a", 0.0328, 0.0057, 0.4719], ["H", "1a", 0.3126, 0.3571, 0.1164], ["H", "1a", 0.3953, 0.0465, 0.2924], ["B", "1a", 0.7455, 0.6543, 0.8078], ["O", "1a", 0.0086, 0.5996, 0.9126], ["O", "1a", 0.1799, 0.8729, 0.3602], ["O", "1a", 0.4671, 0.2136, 0.2344], ["O", "1a", 0.4817, 0.9271, 0.7942], ["O", "1a", 0.7794, 0.4089, 0.7159]], "relaxed_in": "r²SCAN", "starting_structure": "a calculated one from the Open Quantum Materials Database"}, "ground_state": {"method": "r²SCAN", "program": "dft", "energy_above_hull_meV_per_atom": 46, "band_gap_eV": 2.39, "magnetic_order": "none"}, "notes_on_the_results": {"notes": ["Spin–orbit coupling doesn't change the gap in r²SCAN on this structure, and so is taken not to change HSE06's."]}, "run_times": {"this_property": ["HSE06 single point with band energies (11 atoms, 80 k-points, bands at 6 k-points): 29 s on 16 vCPUs (Intel Xeon).", "r²SCAN+SOC single point with band energies (11 atoms, 80 k-points, with a search for the band edges over many further k-points): 30 s on 16 vCPUs (Intel Xeon).", "Together these used 16 vCPU-minutes.", "Of these, the runs added for a study of the band edges with spin–orbit coupling (methods run: r²SCAN+SOC) used 8.0 vCPU-minutes.", "A calculation may also rest on runs that weren't added for it."]}}